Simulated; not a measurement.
{"series": "Ta adatoms on metals' bcc (211) faces", "what_changes": "the substrate's metal", "about": "These values are gathered from the members' own records, and the series may have further members that aren't given here. A pair of members is compared in the methods that have both. The methods disagree on it if two put it in opposite orders, each by more than any stated margin, and it's otherwise too close to tell if one is within that margin. Signs are counted likewise. A percentage is null where the mean size is within the margin. Agreement between methods doesn't show that they're right.", "quantities": [{"quantity": "barrier for hopping, in the easiest direction, in eV", "methods_and_checks": ["Plane-wave PAW in the DFT code. Sites and paths were searched on a learned potential that was corrected to each member's first method, and were converged in every semilocal one, while any hybrid's values are single points. A barrier for hopping is the highest saddle on the lowest route that was found from the adatom's lowest site to a copy of it, less that site's energy. On flat faces, mostly of metals, r²SCAN+rVV10's barriers have a median error of 26% against 87 measurements, which misses our mark of 20%."], "members": [{"member": "Mo(211)", "note": "Its own record lists a doubt.", "r²SCAN+rVV10": 0.525, "PBEsol": 0.538, "RPBE": 0.518}, {"member": "W(211)", "note": "Its own record lists a doubt.", "PBEsol": 0.705, "r²SCAN+rVV10": 0.716, "RPBE": 0.684}], "agreement": {"margin": 0.02, "all methods": {"on_each_member's_sign": {"agree": 2, "disagree": 0}, "on_each_pair's_order": {"agree": 1, "disagree": 0}}, "PBEsol against r²SCAN+rVV10": {"on_each_member's_sign": {"agree": 2, "disagree": 0}, "on_each_pair's_order": {"agree": 1, "disagree": 0}, "mean_difference": 0.001, "mean_absolute_difference_as_percent_of_the_mean_size": 1.9, "mean_absolute_difference_in_changes_between_members_as_percent_of_their_mean_size": 12.6}, "RPBE against r²SCAN+rVV10": {"on_each_member's_sign": {"agree": 2, "disagree": 0}, "on_each_pair's_order": {"agree": 1, "disagree": 0}, "mean_difference": -0.0195, "mean_absolute_difference_as_percent_of_the_mean_size": 3.1, "mean_absolute_difference_in_changes_between_members_as_percent_of_their_mean_size": 13.1}}}, {"quantity": "barrier for hopping, in any other direction, in eV", "methods_and_checks": ["Plane-wave PAW in the DFT code. Sites and paths were searched on a learned potential that was corrected to each member's first method, and were converged in every semilocal one, while any hybrid's values are single points. A barrier for hopping is the highest saddle on the lowest route that was found from the adatom's lowest site to a copy of it, less that site's energy. On flat faces, mostly of metals, r²SCAN+rVV10's barriers have a median error of 26% against 87 measurements, which misses our mark of 20%."], "members": [{"member": "Mo(211)", "note": "Its own record lists a doubt.", "r²SCAN+rVV10": 2.81, "PBEsol": 2.79, "RPBE": 2.547}, {"member": "W(211)", "note": "Its own record lists a doubt.", "PBEsol": 3.274, "r²SCAN+rVV10": 3.241, "RPBE": 2.996}], "agreement": {"margin": 0.02, "all methods": {"on_each_member's_sign": {"agree": 2, "disagree": 0}, "on_each_pair's_order": {"agree": 1, "disagree": 0}}, "PBEsol against r²SCAN+rVV10": {"on_each_member's_sign": {"agree": 2, "disagree": 0}, "on_each_pair's_order": {"agree": 1, "disagree": 0}, "mean_difference": 0.0065, "mean_absolute_difference_as_percent_of_the_mean_size": 0.9, "mean_absolute_difference_in_changes_between_members_as_percent_of_their_mean_size": 12.3}, "RPBE against r²SCAN+rVV10": {"on_each_member's_sign": {"agree": 2, "disagree": 0}, "on_each_pair's_order": {"agree": 1, "disagree": 0}, "mean_difference": -0.254, "mean_absolute_difference_as_percent_of_the_mean_size": 8.4, "mean_absolute_difference_in_changes_between_members_as_percent_of_their_mean_size": 4.2}}}, {"quantity": "barrier for exchange with a surface atom, in eV", "methods_and_checks": ["Plane-wave PAW in the DFT code. Sites and paths were searched on a learned potential that was corrected to each member's first method, and were converged in every semilocal one, while any hybrid's values are single points. In an exchange the adatom takes a surface atom's place, and that atom becomes the adatom. On flat faces, mostly of metals, r²SCAN+rVV10's barriers have a median error of 26% against 87 measurements, which misses our mark of 20%."], "members": [{"member": "Mo(211)", "note": "Its own record lists a doubt.", "r²SCAN+rVV10": 1.334, "PBEsol": 1.281, "RPBE": 1.174}, {"member": "W(211)", "note": "Its own record lists a doubt.", "PBEsol": 1.981, "r²SCAN+rVV10": 2.08, "RPBE": 1.911}], "agreement": {"margin": 0.02, "all methods": {"on_each_member's_sign": {"agree": 2, "disagree": 0}, "on_each_pair's_order": {"agree": 1, "disagree": 0}}, "PBEsol against r²SCAN+rVV10": {"on_each_member's_sign": {"agree": 2, "disagree": 0}, "on_each_pair's_order": {"agree": 1, "disagree": 0}, "mean_difference": -0.076, "mean_absolute_difference_as_percent_of_the_mean_size": 4.5, "mean_absolute_difference_in_changes_between_members_as_percent_of_their_mean_size": 6.2}, "RPBE against r²SCAN+rVV10": {"on_each_member's_sign": {"agree": 2, "disagree": 0}, "on_each_pair's_order": {"agree": 1, "disagree": 0}, "mean_difference": -0.165, "mean_absolute_difference_as_percent_of_the_mean_size": 9.6, "mean_absolute_difference_in_changes_between_members_as_percent_of_their_mean_size": 1.2}}}, {"quantity": "adsorption energy, in eV", "methods_and_checks": ["Plane-wave PAW in the DFT code. Sites and paths were searched on a learned potential that was corrected to each member's first method, and were converged in every semilocal one, while any hybrid's values are single points. An adsorption energy is from the clean slab and the free atom, and is negative where the atom binds. Against 26 measured adsorption energies of metal atoms, nearly all on metals, r²SCAN+rVV10's median error is 26% (0.53 eV; always guessing the measured median gives 15%), and it binds too strongly in 21. That misses our mark of 10%."], "members": [{"member": "Mo(211)", "note": "Its own record lists a doubt.", "r²SCAN+rVV10": -7.558, "PBEsol": -8.265, "RPBE": -6.822}, {"member": "W(211)", "note": "Its own record lists a doubt.", "PBEsol": -8.689, "r²SCAN+rVV10": -8.058, "RPBE": -7.275}], "agreement": {"margin": 0.02, "all methods": {"on_each_member's_sign": {"agree": 2, "disagree": 0}, "on_each_pair's_order": {"agree": 1, "disagree": 0}}, "PBEsol against r²SCAN+rVV10": {"on_each_member's_sign": {"agree": 2, "disagree": 0}, "on_each_pair's_order": {"agree": 1, "disagree": 0}, "mean_difference": -0.669, "mean_absolute_difference_as_percent_of_the_mean_size": 8.6, "mean_absolute_difference_in_changes_between_members_as_percent_of_their_mean_size": 15.2}, "RPBE against r²SCAN+rVV10": {"on_each_member's_sign": {"agree": 2, "disagree": 0}, "on_each_pair's_order": {"agree": 1, "disagree": 0}, "mean_difference": 0.759, "mean_absolute_difference_as_percent_of_the_mean_size": 9.7, "mean_absolute_difference_in_changes_between_members_as_percent_of_their_mean_size": 9.4}}}]}